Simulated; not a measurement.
{"formula": "ScMnSb2", "space_group": "P4/nmm", "property": "plasma frequency and Fermi velocity", "method": {"name": "r²SCAN", "program": "The DFT code and BoltzTraP2 26.3.1", "known_error": "In our tests on 28 metals, its plasma frequencies missed the measured ones by 13% in the median and were mostly too high, most of all in the magnets Fe and FeSn, at 1.7 and 2.6 times the measured."}, "notes": ["BoltzTraP2 interpolated the bands from 2640 irreducible k-points. The sums over the Fermi surface are at 300 K, without spin–orbit coupling. The plasma frequency is Drude's, unscreened. All electrons are taken to have one mean free path λ, which isn't calculated. Correlations that make electrons heavier are left out.", "These are the figures of the magnetic order that is given, and can change much with that order.", "The remaining notes are on the crystal's structure and ground state.", "r²SCAN can give a metal moments that are too large, or that the real one lacks, and can choose the wrong order."], "caution": "The crystal's structure or ground state is in some doubt; see the notes after the results.", "structure": {"origin_choice": 2, "cell": {"a": 4.19, "c": 10.203}, "sites": [["Sc", "2c", 0.25, 0.25, 0.2742], ["Mn", "2a", 0.75, 0.25, 0], ["Sb", "2b", 0.75, 0.25, 0.5], ["Sb", "2c", 0.25, 0.25, 0.8181]], "relaxed_in": "r²SCAN", "starting_structure": "a calculated one from the Alexandria database"}, "values": {"plasma_frequency_eV": 3.49, "rms_fermi_velocity_1e5_m_per_s": 6.5, "resistivity_times_mean_free_path_1e-16_ohm_m2": 31.1, "lowest_plasma_frequency_eV": 1.02, "highest_plasma_frequency_eV": 4.21, "resistivity_times_mean_free_path_along_best_axis_1e-16_ohm_m2": 21.8, "resistivity_times_mean_free_path_along_worst_axis_1e-16_ohm_m2": 209}, "ground_state": {"method": "r²SCAN", "program": "dft", "energy_above_hull_meV_per_atom": 119, "magnetic_order": "antiferromagnetic", "kind_of_order_is_decided_in_this_method": false}, "notes_on_the_results": {"notes": ["The plasma frequency is 4.21 eV in the ab plane and 1.02 along c, with a root mean square of 3.49. On their own k-mesh, these sums have 0.25 states per eV and atom at the Fermi level.", "The resistivity times λ is 21.8 × 10⁻¹⁶ Ω m² in the ab plane and 209 along c, with a harmonic mean of 31.1.", "The remaining notes are on the crystal's structure and ground state.", "The magnetic order is undecided, since the lowest states are too close to rank with confidence."]}, "run_times": {"this_property": ["r²SCAN single point with band energies, 16 runs (16 atoms, 288 k-points, spin-polarised): from 25 s (bands at 77 k-points) to 3.4 min (bands at 320 k-points) on 16 vCPUs, summing to 25 min.", "BoltzTraP2, band interpolation and Boltzmann transport, 6 runs (16 atoms, 14 bands): from 10 s (40 irreducible k-points) to 1.8 min (2,640 irreducible k-points) on 4 vCPUs (AMD EPYC), summing to 3.0 min.", "Together these used 6.9 vCPU-hours."]}}